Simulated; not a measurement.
{"series": "Hf0.5Zr0.5O2 with n Ce on cation sites, in a cell of 32 formula units, as a (111) film at 0% strain", "what_changes": "the number n", "about": "These values are gathered from the members' own records, and the series may have further members that aren't given here. A pair of members is compared in the methods that have both. The methods disagree on it if two put it in opposite orders, each by more than any stated margin, and it's otherwise too close to tell if one is within that margin. Signs are counted likewise. A percentage is null where the mean size is within the margin. Agreement between methods doesn't show that they're right.", "quantities": [{"quantity": "the monoclinic (P2₁/c) phase's energy over that of the polar phase in the film's named orientation, in meV per formula unit"}, {"quantity": "the tetragonal (P4₂/nmc) phase's energy over that of the polar phase in the film's named orientation, in meV per formula unit"}, {"quantity": "the best-oriented polar phase's energy over that of the polar phase in the film's named orientation, in meV per formula unit"}, {"quantity": "the polar phase's gap, in eV", "methods_and_checks": ["DFT, from structures that the learned potential PET-MAD proposed. Each semilocal functional has its own relaxations, and any other method is a single point on those of r²SCAN+rVV10. A film is a bulk cell, strained from its own composition's stress-free polar phase. The gap counts a defect's level. The nearest checks against measurements follow. The HSE06 gap, against a film of Hf0.5Zr0.5O2: 6% too high on 1 value (mark 10%). This met our marks."], "agreement": {"margin": 0.03, "all methods": {"on_each_pair's_order": {"agree": 3, "disagree": 0}}, "r²SCAN against r²SCAN+rVV10": {"on_each_pair's_order": {"agree": 3, "disagree": 0}, "mean_difference": -0.0267, "mean_absolute_difference_as_percent_of_the_mean_size": 0.9}, "PBEsol against r²SCAN+rVV10": {"on_each_pair's_order": {"agree": 3, "disagree": 0}, "mean_difference": -0.37, "mean_absolute_difference_as_percent_of_the_mean_size": 12.0}, "LDA against r²SCAN+rVV10": {"on_each_pair's_order": {"agree": 3, "disagree": 0}, "mean_difference": -0.32, "mean_absolute_difference_as_percent_of_the_mean_size": 10.4}, "HSE06 against r²SCAN+rVV10": {"on_each_pair's_order": {"agree": 3, "disagree": 0}, "mean_difference": 1.44, "mean_absolute_difference_as_percent_of_the_mean_size": 46.9}}}, {"quantity": "the barrier to uniform reversal by the tetragonal structure, in meV per formula unit"}, {"quantity": "the barrier to uniform reversal across the cation planes, in meV per formula unit"}, {"quantity": "the barrier on the lowest free path found, in meV per formula unit"}, {"quantity": "the polarisation that reverses by the tetragonal structure, in μC/cm²", "methods_and_checks": ["DFT, from structures that the learned potential PET-MAD proposed. Each semilocal functional has its own relaxations, and any other method is a single point on those of r²SCAN+rVV10. A film is a bulk cell, strained from its own composition's stress-free polar phase. The nearest checks against measurements follow, for r²SCAN+rVV10. The polarisation by the tetragonal route, against spontaneous ones inferred from Y-doped HfO2 films: 12% off on 3 values (mark 20%). This met our marks. That polarisation, against √3 times the remanent one of (111) HfO2 films with Ce, Y or Zr: 2.1 times as large on 5 values (mark 20%); the changes are 46% off; 2 of 2 go the right way. This missed our marks. A remanent value counts only the part of a film that is polar and switches."], "agreement": {"margin": 0.3, "all methods": {"on_each_pair's_order": {"agree": 3, "disagree": 0}}, "r²SCAN against r²SCAN+rVV10": {"on_each_pair's_order": {"agree": 3, "disagree": 0}, "mean_difference": -1.97, "mean_absolute_difference_as_percent_of_the_mean_size": 3.8}, "PBEsol against r²SCAN+rVV10": {"on_each_pair's_order": {"agree": 3, "disagree": 0}, "mean_difference": 0.367, "mean_absolute_difference_as_percent_of_the_mean_size": 0.7}, "LDA against r²SCAN+rVV10": {"on_each_pair's_order": {"agree": 3, "disagree": 0}, "mean_difference": 2.2, "mean_absolute_difference_as_percent_of_the_mean_size": 4.3}}}, {"quantity": "the polarisation that reverses across the cation planes, in μC/cm²", "methods_and_checks": ["DFT, from structures that the learned potential PET-MAD proposed. Each semilocal functional has its own relaxations, and any other method is a single point on those of r²SCAN+rVV10. A film is a bulk cell, strained from its own composition's stress-free polar phase. The nearest checks against measurements follow, for r²SCAN+rVV10. The polarisation by the tetragonal route, against spontaneous ones inferred from Y-doped HfO2 films: 12% off on 3 values (mark 20%). This met our marks. That polarisation, against √3 times the remanent one of (111) HfO2 films with Ce, Y or Zr: 2.1 times as large on 5 values (mark 20%); the changes are 46% off; 2 of 2 go the right way. This missed our marks. A remanent value counts only the part of a film that is polar and switches."], "agreement": {"margin": 0.3, "all methods": {"on_each_pair's_order": {"agree": 3, "disagree": 0}}, "r²SCAN against r²SCAN+rVV10": {"on_each_pair's_order": {"agree": 3, "disagree": 0}, "mean_difference": 1.33, "mean_absolute_difference_as_percent_of_the_mean_size": 1.9}, "PBEsol against r²SCAN+rVV10": {"on_each_pair's_order": {"agree": 3, "disagree": 0}, "mean_difference": 0.0, "mean_absolute_difference_as_percent_of_the_mean_size": 0.4}, "LDA against r²SCAN+rVV10": {"on_each_pair's_order": {"agree": 3, "disagree": 0}, "mean_difference": 0.0667, "mean_absolute_difference_as_percent_of_the_mean_size": 0.6}}}]}